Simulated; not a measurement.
{"material": "amorphous Si₁O₀.₈N₀.₈ on 4H-SiC", "family": "amorphous insulators on GaN and silicon carbide", "design": {"channel": "4H-SiC", "host": "Si", "guest": null, "share": 0.4, "nitrogen": 0.5}, "what": "band alignment of amorphous Si₁O₀.₈N₀.₈ on 4H-SiC(0001)", "method": "The line-up is the mean of 10 stacks in r²SCAN, and the insulator's edges are the median of 5 vibrating cells in dielectric-dependent PBE0. All were quenched with the learned potential PET-MAD. The channel's edges are HSE06's, with spin–orbit coupling. The code is our DFT code, but for the channel's lattice and spin–orbit shift and the permittivity, which are VASP's. The interfaces are abrupt, with no interlayer. A stack has a gap if r²SCAN gives it over 0.3 eV at its one k-point. The others are averaged in, and the barriers are unsound if they are the majority. The optical permittivity is from r²SCAN in VASP.", "check_against_measurements": {"summary": "Barriers for holes were compared with 18 photoemission values from three groups, mostly of simple oxides on GaN. A change of insulator within one group's values was 0.63 eV off, against 1.03 eV for predicting no change, but among the metal oxides alone it was hardly better than predicting no change. Barriers for electrons failed the same check (1.6 eV off, no better than no change), and oxynitrides, the interface's own dipole and the other properties are unchecked.", "properties": {"barrier for holes": {"bar": "missed, with an error in a change of 0.63 eV, where 0.5 was allowed and predicting no change gives 1.03", "least_change_taken_as_resolved": "0.65 eV"}}, "failed": {"barrier for electrons": "an error in a change of 1.63 eV, against a bar of 0.50 and 1.60 for predicting no change"}}, "known_limit": "Against 12 measured cases on GaN and SiC, ten of this method's conduction edges were within about 0.8 eV, as often high as low. MgO's was about 3 eV too low, and that of an oxide of Al and Ti 1.5 eV too high. So a change in the barrier for electrons between insulators was no better than predicting none.", "caveats": ["By our own rule, a cell is partly crystallised if its cations' strongest Bragg peak is over half a perfect crystal's. Glassy ones have 0.15 to 0.4 of it, and some lie between.", "The hybrid's gaps of these glasses can miss those of real films by about 2 eV either way. Silica's is 9.9 eV against a measured 8.9 (Afanas'ev and Stesmans, 2000), and MgO's barriers on GaN are 2.3 eV for holes and 0.1 for electrons, against a measured 1.2 and 2.8 (Supardan and colleagues, 2019)."], "against_photoemission": "This very pair wasn't compared. In the check's SiO₂ on 4H-SiC, the insulator's conduction edge over the channel's valence edge is 0.13 eV above one group's measured value, and the barrier for holes is 0.88 eV above one group's measured value. Nitrogen moves the valence edge, and this design may miss by another amount.", "percent_of_stacks_with_a_gap": 80.0, "channel_gap_ev": 3.137, "values": {"electron_barrier_ev": 2.359, "hole_barrier_ev": 0.931, "insulator_gap_ev": 6.428, "density_g_cm3": 2.489, "optical_permittivity": 2.884}, "standard_errors_of_sampling": {"electron_barrier_ev": 0.194, "hole_barrier_ev": 0.214, "insulator_gap_ev": 0.047, "density_g_cm3": 0.036, "optical_permittivity": 0.039}, "partly_crystallised_but_counted_with_the_rest": {"stacks": "0 of 10", "cells_of_the_glass": "0 of 5"}, "definitions": "The barrier for holes is the channel's valence edge less the insulator's, and that for electrons is the insulator's conduction edge less the channel's. By our own rule, the glass's valence edge passes over one filled level for every 20 anions, which in oxides usually puts it 0.2 to 0.7 eV under the highest, and with nitrogen can put it further. Its conduction edge passes over up to as many empty levels that are spread over fewer than ten atoms.", "run_times": ["r²SCAN and HSE06 on the channel's crystal in our DFT code (8 atoms): 8 s on 16 vCPUs (Intel Xeon).", "melt, quench and vibrations of the glass with PET-MAD, 6 runs (125 atoms): 1,807 to 3,124 s each on 4 vCPUs (AMD EPYC).", "r²SCAN relaxation of the glass in our DFT code, 5 runs (125 atoms): 89 to 434 s each on 16 vCPUs (AMD EPYC).", "levels of the glass in our DFT code, once with HSE06 and twice with dielectric-dependent PBE0, 5 runs (125 atoms): 281 to 481 s each on 16 vCPUs (AMD EPYC, Intel Xeon).", "r²SCAN relaxation of the glass in our DFT code, with no result: 279 s on 16 vCPUs (AMD EPYC).", "melt and quench of the insulator on the channel with PET-MAD, 10 runs (297 atoms): 744 to 2,793 s each on 16 vCPUs (AMD EPYC, Intel Xeon).", "r²SCAN relaxation of the stack in our DFT code, 10 runs (393 atoms): 163 to 406 s each on 16 vCPUs (AMD EPYC, Intel Xeon)."]}